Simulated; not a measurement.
{"material": "amorphous La₀.₈Si₀.₂O₀.₉₇N₀.₄₂ on monolayer MoS₂", "family": "amorphous insulators on monolayer channels", "design": {"channel": "MoS2", "host": "La", "guest": "Si", "share": 0.2, "nitrogen": 0.3}, "what": "band alignment of amorphous La₀.₈Si₀.₂O₀.₉₇N₀.₄₂ and monolayer MoS₂, as the mean of 15 stacks", "method": "A stack is periodic, with one perfect trigonal prismatic sheet of 12 formula units between the two faces of a film of the insulator. The film was melted and quenched alone by the learned potential PET-MAD, with every mass set to 25 u, and four hydrogens on each face, which extra anions balance (two H₂O in an oxide). Restraints kept it within 21 Å, the anions apart, and each hydrogen on an anion near its face. That potential, with D3's dispersion, laid the sheet on the film and set the stack's height. Then r²SCAN+rVV10 relaxed its atoms for up to about eight steps at Γ, and r²SCAN at one other k-point lined up the sheet and the film's middle by the potentials at their atoms. The insulator's edges are medians over 6 cells of the glass alone, which PET-MAD quenched and r²SCAN relaxed. They are from PBE0 with 1/ε∞ of exact exchange, in one snapshot of PET-MAD's zero-point and 300 K vibrations. The sheet is cut from the 2H crystal, as r²SCAN+rVV10 relaxes that. Its edges are the free sheet's in HSE06, each moved as spin–orbit coupling moves r²SCAN's. The code is our DFT code, but for the crystal, the spin–orbit shifts and the glass's ε∞, which are VASP's. The optical permittivity is from r²SCAN in VASP.", "check_against_measurements": {"summary": "This method failed its check, against 20 barriers for holes by photoemission on MoS₂ and WS₂ of one or more layers. A change of insulator was 1.31 eV off (root mean square), where 0.5 was allowed and predicting no change gives 1.28. The values were 1.0 eV off, and the worst, one each of TiO₂ and ZnO, 2.5 eV. Three changes of channel on silica were 0.95 eV off, against 0.57. Six conduction edges by internal photoemission were from 0.4 eV too low to 1.4 eV too high. These figures are from before hydrogen was tethered to the anions in the melt. The channel's gap, which the barrier for electrons subtracts, is unchecked, as are the density, the permittivity and the bonds.", "properties": {}}, "caveats": ["The barriers rest on the dipoles of the film's faces, which the potential and the assumed amount of hydrogen set, and the standard errors leave that out. The potential feels no long-range field, and nothing keeps a film unpolarised. So a stack's barriers are for the film's middle, between faces whose own can differ by 2 eV. An insulator that is grown on a sheet may meet it quite differently, and its screening of the sheet's gap isn't included.", "A stack has a gap if r²SCAN gives it over 0.3 eV at its one k-point. The others are averaged in, and the mean is unsound if they are the majority.", "By our own rule, a cell is partly crystallised if its cations' strongest Bragg peak is over half a perfect crystal's. Glassy ones have 0.15 to 0.4 of it, and some lie between.", "The hybrid's gaps of these glasses can miss those of real films by about 2 eV either way. Silica's is 9.9 eV against a measured 8.9 (Afanas'ev and Stesmans, 2000).", "The quick quench leaves defects in some films, such as molecules of water, or silicon with under four anions."], "percent_of_stacks_with_a_gap": 6.667, "channel_gap_ev": 2.088, "values": {"electron_barrier_ev": null, "hole_barrier_ev": null, "insulator_gap_ev": 3.723, "density_g_cm3": 5.677, "optical_permittivity": 4.624}, "standard_errors_of_sampling": {"electron_barrier_ev": 0.101, "hole_barrier_ev": 0.082, "insulator_gap_ev": 0.135, "density_g_cm3": 0.036, "optical_permittivity": 0.034}, "standard_deviation_between_stacks_ev": 0.221, "with_the_glass_edges_from": {"r2scan": {"electron_barrier_ev": null, "hole_barrier_ev": null}, "hse06": {"electron_barrier_ev": null, "hole_barrier_ev": null}, "dielectric_dependent_pbe0_at_rest": {"electron_barrier_ev": null, "hole_barrier_ev": null}}, "partly_crystallised_but_counted_with_the_rest": {"stacks": "0 of 15", "cells_of_the_glass": "0 of 6"}, "estimate_for_four_sheets": {"how": "No such stack was calculated. Four free sheets' edges are placed by the potentials at their outermost sheet's atoms, in the monolayer's line-up. They are from a 6×6 k-mesh, which can widen the gap by about 0.1 eV.", "electron_barrier_ev": null, "hole_barrier_ev": null, "channel_gap_ev": 1.541}, "definitions": "The barrier for holes is the channel's valence edge less the insulator's, and that for electrons is the insulator's conduction edge less the channel's. By our own rule, the glass's valence edge passes over one filled level for every 20 anions, which in oxides usually puts it 0.2 to 0.7 eV under the highest, and with nitrogen can put it further. Its conduction edge passes over up to as many empty levels that are spread over fewer than ten atoms.", "notes_on_the_results": {"why_null": "Most of this design's stacks have no gap, so charge can cross their interfaces and pin the line-up. The mean barriers are left null, as are those of each stack with no gap."}, "run_times": ["r²SCAN and HSE06 on the channel in our DFT code, 2 runs (3 to 12 atoms): 8 to 30 s each on 16 vCPUs (AMD EPYC, Intel Xeon).", "melt, quench and vibrations of the glass with PET-MAD, 6 runs (98 atoms): 1,778 to 2,466 s each on 4 vCPUs (AMD EPYC).", "r²SCAN relaxation of the glass in our DFT code, 6 runs (98 atoms): 191 to 949 s each on 16 vCPUs (AMD EPYC, Intel Xeon).", "levels of the glass in our DFT code, once with HSE06 and twice with dielectric-dependent PBE0, 6 runs (98 atoms): 305 to 619 s each on 16 vCPUs (AMD EPYC, Intel Xeon).", "melt and quench of the film with PET-MAD, 16 runs (119 atoms): 1,715 to 2,528 s each on 4 vCPUs (AMD EPYC).", "relaxation of the sheet on the film with PET-MAD and D3, 16 runs (155 atoms): 353 to 693 s each on 4 vCPUs (AMD EPYC).", "r²SCAN+rVV10 relaxation of the stack in our DFT code, 15 runs (155 atoms): 92 to 484 s each on 16 vCPUs (AMD EPYC, Intel Xeon).", "r²SCAN+rVV10 relaxation of the stack in our DFT code, with no result as it stopped with an error, 2 runs: 396 to 508 s each on 16 vCPUs (AMD EPYC)."]}